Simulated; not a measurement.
{"material": "amorphous Nb₀.₈Hf₀.₂O₂.₄ on 4H-SiC", "family": "amorphous insulators on GaN and silicon carbide", "design": {"channel": "4H-SiC", "host": "Nb", "guest": "Hf", "share": 0.2, "nitrogen": 0}, "what": "one periodic stack of amorphous Nb₀.₈Hf₀.₂O₂.₄ and 4H-SiC(0001), with two interfaces", "formula": "Hf5Nb20C120H24O72Si120", "method": "Quenched from the melt with the learned potential PET-MAD, and partly relaxed in r²SCAN with the channel's inner planes held. The barriers use this stack's line-up, HSE06 edges for the channel, and dielectric-dependent PBE0 edges for the vibrating glass. The channel is two mirrored halves, whose backs are capped with hydrogen and face each other across a gap.", "check_against_measurements": {"summary": "Barriers for holes were compared with 18 photoemission values from three groups, mostly of simple oxides on GaN. A change of insulator within one group's values was 0.63 eV off, against 1.03 eV for predicting no change, but among the metal oxides alone it was hardly better than predicting no change. Barriers for electrons failed the same check (1.6 eV off, no better than no change), and oxynitrides, the interface's own dipole and the other properties are unchecked.", "properties": {"barrier for holes": {"bar": "missed, with an error in a change of 0.63 eV, where 0.5 was allowed and predicting no change gives 1.03", "least_change_taken_as_resolved": "0.65 eV"}}, "failed": {"barrier for electrons": "an error in a change of 1.63 eV, against a bar of 0.50 and 1.60 for predicting no change"}}, "known_limit": "Against 12 measured cases on GaN and SiC, ten of this method's conduction edges were within about 0.8 eV, as often high as low. MgO's was about 3 eV too low, and that of an oxide of Al and Ti 1.5 eV too high. So a change in the barrier for electrons between insulators was no better than predicting none.", "caveats": ["By our own rule, a cell is partly crystallised if its cations' strongest Bragg peak is over half a perfect crystal's. Glassy ones have 0.15 to 0.4 of it, and some lie between.", "The hybrid's gaps of these glasses can miss those of real films by about 2 eV either way. Silica's is 9.9 eV against a measured 8.9 (Afanas'ev and Stesmans, 2000), and MgO's barriers on GaN are 2.3 eV for holes and 0.1 for electrons, against a measured 1.2 and 2.8 (Supardan and colleagues, 2019)."], "quench_ps": 13.8, "partly_crystallised": false, "strongest_bragg_peak_of_the_cations": 0.312, "barriers_ev": {"electrons": -0.29, "holes": 2.292}, "r2scan_gap_at_one_k_point_ev": 1.832, "largest_force_left_ev_angstrom": 0.106, "structure_from_learned_potential": {"lattice_angstrom": [[9.228, 5.328, 0.0], [-9.228, 5.328, 0.0], [0.0, 0.0, 43.452]], "sites_fractional": [["Si", 0.0063, 0.503, 0.6309], ["Si", 0.1695, 0.8351, 0.6305], ["Si", 0.998, 0.9984, 0.6318], ["Si", 0.1658, 0.3286, 0.6324], ["Si", 0.3336, 0.6673, 0.6306], ["Si", 0.3332, 0.1639, 0.6293], ["Si", 0.4975, 0.4954, 0.6319], ["Si", 0.663, 0.8337, 0.6309], ["Si", 0.4979, 0.9975, 0.6284], ["Si", 0.6701, 0.3306, 0.6333], ["Si", 0.835, 0.6679, 0.6306], ["Si", 0.8369, 0.1688, 0.631], ["C", 0.1686, 0.6689, 0.6155], ["C", 0.3331, 0.9996, 0.6148], ["C", 0.1651, 0.1639, 0.6164], ["C", 0.3315, 0.4974, 0.6172], ["C", 0.4989, 0.8316, 0.615], ["C", 0.5031, 0.3316, 0.6169], ["C", 0.6651, 0.6656, 0.6175], ["C", 0.8332, 0.9995, 0.6168], ["C", 0.6687, 0.1659, 0.6165], ["C", 0.8348, 0.4991, 0.6175], ["C", 0.0015, 0.8349, 0.6164], ["C", 0.003, 0.3341, 0.6166], ["Si", 0.1669, 0.6671, 0.5727], ["Si", 0.3329, 0.9997, 0.5721], ["Si", 0.166, 0.1661, 0.573], ["Si", 0.3325, 0.4992, 0.5735], ["Si", 0.4997, 0.8327, 0.5723], ["Si", 0.5011, 0.3332, 0.5733], ["Si", 0.666, 0.6663, 0.5734], ["Si", 0.8333, 0.9999, 0.5731], ["Si", 0.6673, 0.1671, 0.573], ["Si", 0.8333, 0.4995, 0.5735], ["Si", 0.0004, 0.834, 0.573], ["Si", 0.0009, 0.3337, 0.5731], ["C", 0.1667, 0.5, 0.5584], ["C", 0.3333, 0.8333, 0.5584], ["C", 0.1667, 1.0, 0.5584], ["C", 0.3333, 0.3333, 0.5584], ["C", 0.5, 0.6667, 0.5584], ["C", 0.5, 0.1667, 0.5584], ["C", 0.6667, 0.5, 0.5584], ["C", 0.8333, 0.8333, 0.5584], ["C", 0.6667, 1.0, 0.5584], ["C", 0.8333, 0.3333, 0.5584], ["C", 0.0, 0.6667, 0.5584], ["C", 0.0, 0.1667, 0.5584], ["Si", 0.1667, 0.5, 0.5148], ["Si", 0.3333, 0.8333, 0.5148], ["Si", 0.1667, 1.0, 0.5148], ["Si", 0.3333, 0.3333, 0.5148], ["Si", 0.5, 0.6667, 0.5148], ["Si", 0.5, 0.1667, 0.5148], ["Si", 0.6667, 0.5, 0.5148], ["Si", 0.8333, 0.8333, 0.5148], ["Si", 0.6667, 1.0, 0.5148], ["Si", 0.8333, 0.3333, 0.5148], ["Si", 0.0, 0.6667, 0.5148], ["Si", 0.0, 0.1667, 0.5148], ["C", 0.1667, 0.6667, 0.5003], ["C", 0.3333, 0.0, 0.5003], ["C", 0.1667, 0.1667, 0.5003], ["C", 0.3333, 0.5, 0.5003], ["C", 0.5, 0.8333, 0.5003], ["C", 0.5, 0.3333, 0.5003], ["C", 0.6667, 0.6667, 0.5003], ["C", 0.8333, 0.0, 0.5003], ["C", 0.6667, 0.1667, 0.5003], ["C", 0.8333, 0.5, 0.5003], ["C", 0.0, 0.8333, 0.5003], ["C", 0.0, 0.3333, 0.5003], ["Si", 0.1667, 0.6667, 0.4568], ["Si", 0.3333, 0.0, 0.4568], ["Si", 0.1667, 0.1667, 0.4568], ["Si", 0.3333, 0.5, 0.4568], ["Si", 0.5, 0.8333, 0.4568], ["Si", 0.5, 0.3333, 0.4568], ["Si", 0.6667, 0.6667, 0.4568], ["Si", 0.8333, 0.0, 0.4568], ["Si", 0.6667, 0.1667, 0.4568], ["Si", 0.8333, 0.5, 0.4568], ["Si", 0.0, 0.8333, 0.4568], ["Si", 0.0, 0.3333, 0.4568], ["C", 1.0, 0.5, 0.4425], ["C", 0.1667, 0.8333, 0.4425], ["C", 0.0, 0.0, 0.4425], ["C", 0.1667, 0.3333, 0.4425], ["C", 0.3333, 0.6667, 0.4425], ["C", 0.3333, 0.1667, 0.4425], ["C", 0.5, 0.5, 0.4425], ["C", 0.6667, 0.8333, 0.4425], ["C", 0.5, 1.0, 0.4425], ["C", 0.6667, 0.3333, 0.4425], ["C", 0.8333, 0.6667, 0.4425], ["C", 0.8333, 0.1667, 0.4425], ["Si", 1.0, 0.5, 0.3989], ["Si", 0.1667, 0.8333, 0.3989], ["Si", 0.0, 0.0, 0.3989], ["Si", 0.1667, 0.3333, 0.3989], ["Si", 0.3333, 0.6667, 0.3989], ["Si", 0.3333, 0.1667, 0.3989], ["Si", 0.5, 0.5, 0.3989], ["Si", 0.6667, 0.8333, 0.3989], ["Si", 0.5, 1.0, 0.3989], ["Si", 0.6667, 0.3333, 0.3989], ["Si", 0.8333, 0.6667, 0.3989], ["Si", 0.8333, 0.1667, 0.3989], ["C", 0.1667, 0.6667, 0.3844], ["C", 0.3333, 0.0, 0.3844], ["C", 0.1667, 0.1667, 0.3844], ["C", 0.3333, 0.5, 0.3844], ["C", 0.5, 0.8333, 0.3844], ["C", 0.5, 0.3333, 0.3844], ["C", 0.6667, 0.6667, 0.3844], ["C", 0.8333, 0.0, 0.3844], ["C", 0.6667, 0.1667, 0.3844], ["C", 0.8333, 0.5, 0.3844], ["C", 0.0, 0.8333, 0.3844], ["C", 0.0, 0.3333, 0.3844], ["H", 0.1667, 0.6667, 0.3598], ["H", 0.3333, 0.0, 0.3598], ["H", 0.1667, 0.1667, 0.3598], ["H", 0.3333, 0.5, 0.3598], ["H", 0.5, 0.8333, 0.3598], ["H", 0.5, 0.3333, 0.3598], ["H", 0.6667, 0.6667, 0.3598], ["H", 0.8333, 0.0, 0.3598], ["H", 0.6667, 0.1667, 0.3598], ["H", 0.8333, 0.5, 0.3598], ["H", 0.0, 0.8333, 0.3598], ["H", 0.0, 0.3333, 0.3598], ["Si", 0.0009, 0.5006, 0.9984], ["Si", 0.1677, 0.8393, 0.9987], ["Si", 0.9991, 0.0079, 0.9997], ["Si", 0.1693, 0.3365, 0.0037], ["Si", 0.33, 0.6642, 0.9994], ["Si", 0.3282, 0.1688, 0.0001], ["Si", 0.4991, 0.5022, 0.0023], ["Si", 0.6655, 0.8344, 0.9998], ["Si", 0.4946, 0.0014, 0.9996], ["Si", 0.6657, 0.3332, 0.9999], ["Si", 0.8303, 0.6696, 0.9988], ["Si", 0.8252, 0.1646, 0.9996], ["C", 0.165, 0.6691, 0.0132], ["C", 0.3311, 0.0032, 0.0147], ["C", 0.1648, 0.168, 0.0161], ["C", 0.3345, 0.5037, 0.0163], ["C", 0.4971, 0.8339, 0.013], ["C", 0.4985, 0.334, 0.0139], ["C", 0.6664, 0.6688, 0.0153], ["C", 0.8307, 0.0012, 0.0141], ["C", 0.6622, 0.1664, 0.0151], ["C", 0.8341, 0.5028, 0.0126], ["C", 0.9983, 0.8369, 0.0124], ["C", 0.9967, 0.3327, 0.0139], ["Si", 0.1663, 0.6672, 0.0573], ["Si", 0.3331, 0.0006, 0.0579], ["Si", 0.1663, 0.1663, 0.0587], ["Si", 0.334, 0.5012, 0.0589], ["Si", 0.4994, 0.8334, 0.0573], ["Si", 0.4997, 0.3329, 0.0579], ["Si", 0.667, 0.6673, 0.0583], ["Si", 0.8328, 0.0002, 0.0577], ["Si", 0.6657, 0.1664, 0.0581], ["Si", 0.8338, 0.5007, 0.0572], ["Si", 0.9997, 0.834, 0.0571], ["Si", 0.9987, 0.3331, 0.0578], ["C", 0.1667, 0.5, 0.0723], ["C", 0.3333, 0.8333, 0.0723], ["C", 0.1667, 1.0, 0.0723], ["C", 0.3333, 0.3333, 0.0723], ["C", 0.5, 0.6667, 0.0723], ["C", 0.5, 0.1667, 0.0723], ["C", 0.6667, 0.5, 0.0723], ["C", 0.8333, 0.8333, 0.0723], ["C", 0.6667, 1.0, 0.0723], ["C", 0.8333, 0.3333, 0.0723], ["C", 0.0, 0.6667, 0.0723], ["C", 0.0, 0.1667, 0.0723], ["Si", 0.1667, 0.5, 0.1159], ["Si", 0.3333, 0.8333, 0.1159], ["Si", 0.1667, 1.0, 0.1159], ["Si", 0.3333, 0.3333, 0.1159], ["Si", 0.5, 0.6667, 0.1159], ["Si", 0.5, 0.1667, 0.1159], ["Si", 0.6667, 0.5, 0.1159], ["Si", 0.8333, 0.8333, 0.1159], ["Si", 0.6667, 1.0, 0.1159], ["Si", 0.8333, 0.3333, 0.1159], ["Si", 0.0, 0.6667, 0.1159], ["Si", 0.0, 0.1667, 0.1159], ["C", 0.1667, 0.6667, 0.1304], ["C", 0.3333, 0.0, 0.1304], ["C", 0.1667, 0.1667, 0.1304], ["C", 0.3333, 0.5, 0.1304], ["C", 0.5, 0.8333, 0.1304], ["C", 0.5, 0.3333, 0.1304], ["C", 0.6667, 0.6667, 0.1304], ["C", 0.8333, 0.0, 0.1304], ["C", 0.6667, 0.1667, 0.1304], ["C", 0.8333, 0.5, 0.1304], ["C", 0.0, 0.8333, 0.1304], ["C", 0.0, 0.3333, 0.1304], ["Si", 0.1667, 0.6667, 0.1739], ["Si", 0.3333, 0.0, 0.1739], ["Si", 0.1667, 0.1667, 0.1739], ["Si", 0.3333, 0.5, 0.1739], ["Si", 0.5, 0.8333, 0.1739], ["Si", 0.5, 0.3333, 0.1739], ["Si", 0.6667, 0.6667, 0.1739], ["Si", 0.8333, 0.0, 0.1739], ["Si", 0.6667, 0.1667, 0.1739], ["Si", 0.8333, 0.5, 0.1739], ["Si", 0.0, 0.8333, 0.1739], ["Si", 0.0, 0.3333, 0.1739], ["C", 1.0, 0.5, 0.1882], ["C", 0.1667, 0.8333, 0.1882], ["C", 0.0, 0.0, 0.1882], ["C", 0.1667, 0.3333, 0.1882], ["C", 0.3333, 0.6667, 0.1882], ["C", 0.3333, 0.1667, 0.1882], ["C", 0.5, 0.5, 0.1882], ["C", 0.6667, 0.8333, 0.1882], ["C", 0.5, 1.0, 0.1882], ["C", 0.6667, 0.3333, 0.1882], ["C", 0.8333, 0.6667, 0.1882], ["C", 0.8333, 0.1667, 0.1882], ["Si", 1.0, 0.5, 0.2318], ["Si", 0.1667, 0.8333, 0.2318], ["Si", 0.0, 0.0, 0.2318], ["Si", 0.1667, 0.3333, 0.2318], ["Si", 0.3333, 0.6667, 0.2318], ["Si", 0.3333, 0.1667, 0.2318], ["Si", 0.5, 0.5, 0.2318], ["Si", 0.6667, 0.8333, 0.2318], ["Si", 0.5, 1.0, 0.2318], ["Si", 0.6667, 0.3333, 0.2318], ["Si", 0.8333, 0.6667, 0.2318], ["Si", 0.8333, 0.1667, 0.2318], ["C", 0.1667, 0.6667, 0.2463], ["C", 0.3333, 0.0, 0.2463], ["C", 0.1667, 0.1667, 0.2463], ["C", 0.3333, 0.5, 0.2463], ["C", 0.5, 0.8333, 0.2463], ["C", 0.5, 0.3333, 0.2463], ["C", 0.6667, 0.6667, 0.2463], ["C", 0.8333, 0.0, 0.2463], ["C", 0.6667, 0.1667, 0.2463], ["C", 0.8333, 0.5, 0.2463], ["C", 0.0, 0.8333, 0.2463], ["C", 0.0, 0.3333, 0.2463], ["H", 0.1667, 0.6667, 0.2709], ["H", 0.3333, 0.0, 0.2709], ["H", 0.1667, 0.1667, 0.2709], ["H", 0.3333, 0.5, 0.2709], ["H", 0.5, 0.8333, 0.2709], ["H", 0.5, 0.3333, 0.2709], ["H", 0.6667, 0.6667, 0.2709], ["H", 0.8333, 0.0, 0.2709], ["H", 0.6667, 0.1667, 0.2709], ["H", 0.8333, 0.5, 0.2709], ["H", 0.0, 0.8333, 0.2709], ["H", 0.0, 0.3333, 0.2709], ["O", 0.2336, 0.8899, 0.7832], ["O", 0.1889, 0.7161, 0.8316], ["O", 0.3979, 0.1972, 0.7209], ["Nb", 0.6484, 0.2243, 0.7885], ["O", 0.7513, 0.0407, 0.7143], ["O", 0.9856, 0.2307, 0.7848], ["O", 0.7919, 0.4517, 0.804], ["Nb", 0.9409, 0.7925, 0.7036], ["O", 0.3282, 0.155, 0.6671], ["O", 0.5236, 0.7059, 0.9098], ["O", 0.4027, 0.6295, 0.8578], ["O", 0.4843, 0.0096, 0.9618], ["O", 0.5286, 0.5201, 0.7918], ["Nb", 0.3632, 0.8565, 0.8051], ["O", 0.0418, 0.5101, 0.7803], ["O", 0.5173, 0.0268, 0.7844], ["O", 0.1844, 0.0708, 0.9098], ["O", 0.4785, 0.4717, 0.6686], ["O", 0.3787, 0.7185, 0.7847], ["O", 0.471, 0.4055, 0.85], ["O", 0.1654, 0.9463, 0.7209], ["O", 0.7952, 0.1546, 0.9625], ["O", 0.853, 0.1815, 0.6685], ["O", 0.9619, 0.985, 0.7291], ["Nb", 0.1446, 0.1913, 0.9348], ["O", 0.3388, 0.8369, 0.713], ["O", 0.8083, 0.6704, 0.9608], ["O", 0.8943, 0.9892, 0.8216], ["O", 0.0334, 0.518, 0.668], ["O", 0.6672, 0.8231, 0.9621], ["O", 0.7149, 0.6639, 0.838], ["O", 0.2695, 0.4384, 0.7794], ["Hf", 0.7421, 0.2349, 0.7061], ["O", 0.4845, 0.9908, 0.6657], ["O", 0.1685, 0.2611, 0.8361], ["O", 0.846, 0.6832, 0.6676], ["O", 0.018, 0.4007, 0.8394], ["Nb", 0.008, 0.5512, 0.8239], ["O", 0.1832, 0.8622, 0.9614], ["Nb", 0.4506, 0.5177, 0.8825], ["O", 0.9861, 0.9958, 0.6705], ["O", 0.0232, 0.6713, 0.716], ["O", 0.6549, 0.7899, 0.7801], ["O", 0.0111, 0.0461, 0.9622], ["Hf", 0.1175, 0.9699, 0.7646], ["O", 0.6418, 0.2868, 0.8582], ["O", 0.8571, 0.1279, 0.8655], ["O", 0.5185, 0.2794, 0.8046], ["Nb", 0.307, 0.0068, 0.9301], ["O", 0.1792, 0.8435, 0.6682], ["O", 0.7504, 0.1772, 0.8194], ["O", 0.1942, 0.3488, 0.9664], ["O", 0.0477, 0.2817, 0.919], ["Nb", 0.9769, 0.1977, 0.8284], ["O", 0.4431, 0.4854, 0.7315], ["O", 0.3129, 0.4007, 0.9111], ["O", 0.7755, 0.2642, 0.902], ["O", 0.1617, 0.3022, 0.6702], ["Nb", 0.3502, 0.0265, 0.6993], ["O", 0.9501, 0.2994, 0.7222], ["O", 0.7947, 0.7066, 0.7273], ["O", 0.6705, 0.3239, 0.9623], ["O", 0.5301, 0.7584, 0.7294], ["O", 0.3328, 0.6773, 0.6681], ["Nb", 0.6866, 0.4615, 0.8381], ["Hf", 0.3489, 0.3305, 0.8072], ["Nb", 0.6425, 0.6549, 0.9388], ["O", 0.3124, 0.6352, 0.9621], ["Hf", 0.4177, 0.7969, 0.8847], ["Nb", 0.6598, 0.1757, 0.9351], ["Nb", 0.5553, 0.8907, 0.7012], ["Nb", 0.4675, 0.6098, 0.7634], ["O", 0.6829, 0.3194, 0.6708], ["O", 0.1514, 0.2531, 0.7265], ["O", 0.7223, 0.2923, 0.75], ["O", 0.0187, 0.4942, 0.9603], ["O", 0.6345, 0.5519, 0.9021], ["O", 0.4863, 0.9336, 0.8455], ["O", 0.209, 0.548, 0.7276], ["O", 0.306, 0.1677, 0.9625], ["O", 0.2965, 0.8792, 0.9011], ["Hf", 0.3432, 0.3332, 0.7], ["Nb", 0.7917, 0.8021, 0.8065], ["O", 0.2265, 0.1519, 0.7846], ["O", 0.5419, 0.0697, 0.7166], ["Nb", 0.1634, 0.4889, 0.9347], ["O", 0.5068, 0.5119, 0.9639], ["O", 0.8825, 0.5624, 0.8544], ["Nb", 0.088, 0.3918, 0.7574], ["O", 0.2196, 0.6091, 0.9026], ["O", 0.4847, 0.1624, 0.9173], ["Nb", 0.1741, 0.6537, 0.6981], ["O", 0.6459, 0.8426, 0.6681], ["Nb", 0.9766, 0.1342, 0.7034], ["O", 0.5945, 0.9959, 0.8998], ["O", 0.9453, 0.8036, 0.7861], ["Nb", 0.6847, 0.1321, 0.8656]]}, "structure_after_r2scan": {"lattice_angstrom": [[9.228, 5.328, 0.0], [-9.228, 5.328, 0.0], [0.0, 0.0, 43.452]], "sites_fractional": [["Si", 0.0063, 0.5022, 0.6308], ["Si", 0.1699, 0.8343, 0.6303], ["Si", 0.9982, 0.9979, 0.6314], ["Si", 0.1659, 0.3277, 0.6321], ["Si", 0.3341, 0.6669, 0.6303], ["Si", 0.3335, 0.1632, 0.6291], ["Si", 0.4978, 0.4949, 0.6318], ["Si", 0.6633, 0.8332, 0.6306], ["Si", 0.4985, 0.9972, 0.6283], ["Si", 0.6703, 0.3302, 0.633], ["Si", 0.8352, 0.6675, 0.6306], ["Si", 0.837, 0.1683, 0.6307], ["C", 0.1688, 0.6681, 0.6156], ["C", 0.3336, 0.9991, 0.6149], ["C", 0.1656, 0.1634, 0.6164], ["C", 0.3319, 0.4972, 0.6173], ["C", 0.4993, 0.8315, 0.615], ["C", 0.5032, 0.3312, 0.617], ["C", 0.6654, 0.6652, 0.6176], ["C", 0.8333, 0.9992, 0.6168], ["C", 0.6687, 0.1654, 0.6165], ["C", 0.8351, 0.499, 0.6177], ["C", 0.0018, 0.8342, 0.6165], ["C", 0.0031, 0.3336, 0.6166], ["Si", 0.167, 0.667, 0.5726], ["Si", 0.333, 0.9996, 0.5721], ["Si", 0.166, 0.1659, 0.5729], ["Si", 0.3325, 0.4992, 0.5734], ["Si", 0.4997, 0.8327, 0.5723], ["Si", 0.5012, 0.333, 0.5732], ["Si", 0.666, 0.6662, 0.5734], ["Si", 0.8333, 0.9998, 0.573], ["Si", 0.6673, 0.1668, 0.5729], ["Si", 0.8334, 0.4994, 0.5734], ["Si", 0.0006, 0.8339, 0.5729], ["Si", 0.001, 0.3336, 0.573], ["C", 0.1667, 0.5, 0.5584], ["C", 0.3333, 0.8333, 0.5584], ["C", 0.1667, 1.0, 0.5584], ["C", 0.3333, 0.3333, 0.5584], ["C", 0.5, 0.6667, 0.5584], ["C", 0.5, 0.1667, 0.5584], ["C", 0.6667, 0.5, 0.5584], ["C", 0.8333, 0.8333, 0.5584], ["C", 0.6667, 1.0, 0.5584], ["C", 0.8333, 0.3333, 0.5584], ["C", 0.0, 0.6667, 0.5584], ["C", 0.0, 0.1667, 0.5584], ["Si", 0.1667, 0.5, 0.5148], ["Si", 0.3333, 0.8333, 0.5148], ["Si", 0.1667, 1.0, 0.5148], ["Si", 0.3333, 0.3333, 0.5148], ["Si", 0.5, 0.6667, 0.5148], ["Si", 0.5, 0.1667, 0.5148], ["Si", 0.6667, 0.5, 0.5148], ["Si", 0.8333, 0.8333, 0.5148], ["Si", 0.6667, 1.0, 0.5148], ["Si", 0.8333, 0.3333, 0.5148], ["Si", 0.0, 0.6667, 0.5148], ["Si", 0.0, 0.1667, 0.5148], ["C", 0.1667, 0.6667, 0.5003], ["C", 0.3333, 0.0, 0.5003], ["C", 0.1667, 0.1667, 0.5003], ["C", 0.3333, 0.5, 0.5003], ["C", 0.5, 0.8333, 0.5003], ["C", 0.5, 0.3333, 0.5003], ["C", 0.6667, 0.6667, 0.5003], ["C", 0.8333, 0.0, 0.5003], ["C", 0.6667, 0.1667, 0.5003], ["C", 0.8333, 0.5, 0.5003], ["C", 0.0, 0.8333, 0.5003], ["C", 0.0, 0.3333, 0.5003], ["Si", 0.1667, 0.6667, 0.4568], ["Si", 0.3333, 0.0, 0.4568], ["Si", 0.1667, 0.1667, 0.4568], ["Si", 0.3333, 0.5, 0.4568], ["Si", 0.5, 0.8333, 0.4568], ["Si", 0.5, 0.3333, 0.4568], ["Si", 0.6667, 0.6667, 0.4568], ["Si", 0.8333, 0.0, 0.4568], ["Si", 0.6667, 0.1667, 0.4568], ["Si", 0.8333, 0.5, 0.4568], ["Si", 0.0, 0.8333, 0.4568], ["Si", 0.0, 0.3333, 0.4568], ["C", 1.0, 0.5, 0.4425], ["C", 0.1667, 0.8333, 0.4425], ["C", 0.0, 0.0, 0.4425], ["C", 0.1667, 0.3333, 0.4425], ["C", 0.3333, 0.6667, 0.4425], ["C", 0.3333, 0.1667, 0.4425], ["C", 0.5, 0.5, 0.4425], ["C", 0.6667, 0.8333, 0.4425], ["C", 0.5, 1.0, 0.4425], ["C", 0.6667, 0.3333, 0.4425], ["C", 0.8333, 0.6667, 0.4425], ["C", 0.8333, 0.1667, 0.4425], ["Si", 1.0, 0.5, 0.3989], ["Si", 0.1667, 0.8333, 0.3989], ["Si", 0.0, 0.0, 0.3989], ["Si", 0.1667, 0.3333, 0.3989], ["Si", 0.3333, 0.6667, 0.3989], ["Si", 0.3333, 0.1667, 0.3989], ["Si", 0.5, 0.5, 0.3989], ["Si", 0.6667, 0.8333, 0.3989], ["Si", 0.5, 1.0, 0.3989], ["Si", 0.6667, 0.3333, 0.3989], ["Si", 0.8333, 0.6667, 0.3989], ["Si", 0.8333, 0.1667, 0.3989], ["C", 0.1667, 0.6667, 0.3844], ["C", 0.3333, 0.0, 0.3844], ["C", 0.1667, 0.1667, 0.3844], ["C", 0.3333, 0.5, 0.3844], ["C", 0.5, 0.8333, 0.3844], ["C", 0.5, 0.3333, 0.3844], ["C", 0.6667, 0.6667, 0.3844], ["C", 0.8333, 0.0, 0.3844], ["C", 0.6667, 0.1667, 0.3844], ["C", 0.8333, 0.5, 0.3844], ["C", 0.0, 0.8333, 0.3844], ["C", 0.0, 0.3333, 0.3844], ["H", 0.1667, 0.6667, 0.3598], ["H", 0.3333, 0.0, 0.3598], ["H", 0.1667, 0.1667, 0.3598], ["H", 0.3333, 0.5, 0.3598], ["H", 0.5, 0.8333, 0.3598], ["H", 0.5, 0.3333, 0.3598], ["H", 0.6667, 0.6667, 0.3598], ["H", 0.8333, 0.0, 0.3598], ["H", 0.6667, 0.1667, 0.3598], ["H", 0.8333, 0.5, 0.3598], ["H", 0.0, 0.8333, 0.3598], ["H", 0.0, 0.3333, 0.3598], ["Si", 0.001, 0.4996, 0.9985], ["Si", 0.168, 0.8383, 0.9988], ["Si", 0.9991, 0.0066, 0.9998], ["Si", 0.1692, 0.3353, 0.0034], ["Si", 0.33, 0.663, 0.9993], ["Si", 0.3286, 0.1681, 0.0001], ["Si", 0.4993, 0.5015, 0.002], ["Si", 0.6655, 0.833, 0.9996], ["Si", 0.4949, 0.0008, 0.9995], ["Si", 0.666, 0.3325, 0.9998], ["Si", 0.8309, 0.6685, 0.999], ["Si", 0.8255, 0.1635, 0.9997], ["C", 0.1653, 0.6684, 0.0132], ["C", 0.3315, 0.0026, 0.0146], ["C", 0.165, 0.1674, 0.016], ["C", 0.3345, 0.5025, 0.0161], ["C", 0.4973, 0.8331, 0.0127], ["C", 0.499, 0.3335, 0.0138], ["C", 0.6664, 0.6678, 0.0152], ["C", 0.8306, 0.0, 0.014], ["C", 0.6625, 0.1658, 0.0151], ["C", 0.8343, 0.5019, 0.0126], ["C", 0.9988, 0.8362, 0.0125], ["C", 0.9971, 0.3318, 0.0138], ["Si", 0.1663, 0.667, 0.0573], ["Si", 0.3332, 0.0006, 0.0578], ["Si", 0.1662, 0.1662, 0.0587], ["Si", 0.334, 0.501, 0.0588], ["Si", 0.4993, 0.8331, 0.0573], ["Si", 0.4997, 0.3328, 0.0578], ["Si", 0.6669, 0.6671, 0.0582], ["Si", 0.8327, 0.9999, 0.0577], ["Si", 0.6656, 0.1662, 0.058], ["Si", 0.8339, 0.5005, 0.0572], ["Si", 0.9997, 0.8338, 0.0572], ["Si", 0.9987, 0.3328, 0.0577], ["C", 0.1667, 0.5, 0.0723], ["C", 0.3333, 0.8333, 0.0723], ["C", 0.1667, 1.0, 0.0723], ["C", 0.3333, 0.3333, 0.0723], ["C", 0.5, 0.6667, 0.0723], ["C", 0.5, 0.1667, 0.0723], ["C", 0.6667, 0.5, 0.0723], ["C", 0.8333, 0.8333, 0.0723], ["C", 0.6667, 1.0, 0.0723], ["C", 0.8333, 0.3333, 0.0723], ["C", 0.0, 0.6667, 0.0723], ["C", 0.0, 0.1667, 0.0723], ["Si", 0.1667, 0.5, 0.1159], ["Si", 0.3333, 0.8333, 0.1159], ["Si", 0.1667, 1.0, 0.1159], ["Si", 0.3333, 0.3333, 0.1159], ["Si", 0.5, 0.6667, 0.1159], ["Si", 0.5, 0.1667, 0.1159], ["Si", 0.6667, 0.5, 0.1159], ["Si", 0.8333, 0.8333, 0.1159], ["Si", 0.6667, 1.0, 0.1159], ["Si", 0.8333, 0.3333, 0.1159], ["Si", 0.0, 0.6667, 0.1159], ["Si", 0.0, 0.1667, 0.1159], ["C", 0.1667, 0.6667, 0.1304], ["C", 0.3333, 0.0, 0.1304], ["C", 0.1667, 0.1667, 0.1304], ["C", 0.3333, 0.5, 0.1304], ["C", 0.5, 0.8333, 0.1304], ["C", 0.5, 0.3333, 0.1304], ["C", 0.6667, 0.6667, 0.1304], ["C", 0.8333, 0.0, 0.1304], ["C", 0.6667, 0.1667, 0.1304], ["C", 0.8333, 0.5, 0.1304], ["C", 0.0, 0.8333, 0.1304], ["C", 0.0, 0.3333, 0.1304], ["Si", 0.1667, 0.6667, 0.1739], ["Si", 0.3333, 0.0, 0.1739], ["Si", 0.1667, 0.1667, 0.1739], ["Si", 0.3333, 0.5, 0.1739], ["Si", 0.5, 0.8333, 0.1739], ["Si", 0.5, 0.3333, 0.1739], ["Si", 0.6667, 0.6667, 0.1739], ["Si", 0.8333, 0.0, 0.1739], ["Si", 0.6667, 0.1667, 0.1739], ["Si", 0.8333, 0.5, 0.1739], ["Si", 0.0, 0.8333, 0.1739], ["Si", 0.0, 0.3333, 0.1739], ["C", 1.0, 0.5, 0.1882], ["C", 0.1667, 0.8333, 0.1882], ["C", 0.0, 0.0, 0.1882], ["C", 0.1667, 0.3333, 0.1882], ["C", 0.3333, 0.6667, 0.1882], ["C", 0.3333, 0.1667, 0.1882], ["C", 0.5, 0.5, 0.1882], ["C", 0.6667, 0.8333, 0.1882], ["C", 0.5, 1.0, 0.1882], ["C", 0.6667, 0.3333, 0.1882], ["C", 0.8333, 0.6667, 0.1882], ["C", 0.8333, 0.1667, 0.1882], ["Si", 1.0, 0.5, 0.2318], ["Si", 0.1667, 0.8333, 0.2318], ["Si", 0.0, 0.0, 0.2318], ["Si", 0.1667, 0.3333, 0.2318], ["Si", 0.3333, 0.6667, 0.2318], ["Si", 0.3333, 0.1667, 0.2318], ["Si", 0.5, 0.5, 0.2318], ["Si", 0.6667, 0.8333, 0.2318], ["Si", 0.5, 1.0, 0.2318], ["Si", 0.6667, 0.3333, 0.2318], ["Si", 0.8333, 0.6667, 0.2318], ["Si", 0.8333, 0.1667, 0.2318], ["C", 0.1667, 0.6667, 0.2463], ["C", 0.3333, 0.0, 0.2463], ["C", 0.1667, 0.1667, 0.2463], ["C", 0.3333, 0.5, 0.2463], ["C", 0.5, 0.8333, 0.2463], ["C", 0.5, 0.3333, 0.2463], ["C", 0.6667, 0.6667, 0.2463], ["C", 0.8333, 0.0, 0.2463], ["C", 0.6667, 0.1667, 0.2463], ["C", 0.8333, 0.5, 0.2463], ["C", 0.0, 0.8333, 0.2463], ["C", 0.0, 0.3333, 0.2463], ["H", 0.1667, 0.6667, 0.2709], ["H", 0.3333, 0.0, 0.2709], ["H", 0.1667, 0.1667, 0.2709], ["H", 0.3333, 0.5, 0.2709], ["H", 0.5, 0.8333, 0.2709], ["H", 0.5, 0.3333, 0.2709], ["H", 0.6667, 0.6667, 0.2709], ["H", 0.8333, 0.0, 0.2709], ["H", 0.6667, 0.1667, 0.2709], ["H", 0.8333, 0.5, 0.2709], ["H", 0.0, 0.8333, 0.2709], ["H", 0.0, 0.3333, 0.2709], ["O", 0.2379, 0.8892, 0.7827], ["O", 0.1923, 0.7152, 0.8314], ["O", 0.4023, 0.198, 0.7208], ["Nb", 0.652, 0.2241, 0.7886], ["O", 0.7544, 0.0386, 0.7139], ["O", 0.9872, 0.2299, 0.7849], ["O", 0.7949, 0.4492, 0.8045], ["Nb", 0.9421, 0.7923, 0.7033], ["O", 0.328, 0.1529, 0.6671], ["O", 0.525, 0.7037, 0.9098], ["O", 0.4024, 0.6273, 0.8579], ["O", 0.4846, 0.0087, 0.9616], ["O", 0.5331, 0.5191, 0.7915], ["Nb", 0.3652, 0.8544, 0.8048], ["O", 0.0438, 0.5069, 0.7805], ["O", 0.5215, 0.0267, 0.785], ["O", 0.1827, 0.0653, 0.9102], ["O", 0.4781, 0.4706, 0.6686], ["O", 0.382, 0.7175, 0.7844], ["O", 0.4747, 0.4066, 0.85], ["O", 0.1697, 0.9466, 0.7208], ["O", 0.7959, 0.1524, 0.9625], ["O", 0.8529, 0.181, 0.6685], ["O", 0.9645, 0.9835, 0.729], ["Nb", 0.1438, 0.1873, 0.9349], ["O", 0.3408, 0.8365, 0.713], ["O", 0.8108, 0.6682, 0.961], ["O", 0.8955, 0.9877, 0.8216], ["O", 0.0339, 0.5165, 0.6681], ["O", 0.6673, 0.8208, 0.9619], ["O", 0.7204, 0.6624, 0.8378], ["O", 0.2727, 0.4368, 0.7791], ["Hf", 0.7442, 0.2345, 0.7054], ["O", 0.486, 0.9902, 0.6658], ["O", 0.17, 0.2567, 0.8356], ["O", 0.8461, 0.6822, 0.6678], ["O", 0.0225, 0.4, 0.8394], ["Nb", 0.0111, 0.5498, 0.824], ["O", 0.1835, 0.8602, 0.9615], ["Nb", 0.4521, 0.5165, 0.8827], ["O", 0.9867, 0.9956, 0.6704], ["O", 0.0272, 0.6732, 0.7159], ["O", 0.6596, 0.7879, 0.7796], ["O", 0.0107, 0.0425, 0.9623], ["Hf", 0.1211, 0.9699, 0.7641], ["O", 0.6403, 0.2808, 0.8578], ["O", 0.857, 0.1245, 0.8657], ["O", 0.5213, 0.279, 0.8045], ["Nb", 0.3074, 0.0044, 0.9305], ["O", 0.181, 0.8417, 0.6683], ["O", 0.7548, 0.1773, 0.8197], ["O", 0.1935, 0.346, 0.9661], ["O", 0.0483, 0.2774, 0.9188], ["Nb", 0.9788, 0.1954, 0.8281], ["O", 0.4449, 0.4822, 0.7314], ["O", 0.3141, 0.3987, 0.911], ["O", 0.7746, 0.2625, 0.902], ["O", 0.1612, 0.301, 0.6703], ["Nb", 0.3541, 0.0266, 0.699], ["O", 0.9513, 0.2976, 0.7225], ["O", 0.7982, 0.7048, 0.7275], ["O", 0.6711, 0.323, 0.9622], ["O", 0.5306, 0.756, 0.7291], ["O", 0.3341, 0.6775, 0.668], ["Nb", 0.6888, 0.4591, 0.8387], ["Hf", 0.3527, 0.3297, 0.8067], ["Nb", 0.6473, 0.6544, 0.939], ["O", 0.3121, 0.6331, 0.962], ["Hf", 0.4201, 0.795, 0.8851], ["Nb", 0.6611, 0.175, 0.9354], ["Nb", 0.5563, 0.8885, 0.7008], ["Nb", 0.4709, 0.6077, 0.7629], ["O", 0.6826, 0.3173, 0.6707], ["O", 0.1525, 0.2513, 0.7266], ["O", 0.7253, 0.2891, 0.7502], ["O", 0.0179, 0.4927, 0.9603], ["O", 0.6368, 0.5518, 0.902], ["O", 0.4904, 0.9314, 0.8456], ["O", 0.2093, 0.5466, 0.7274], ["O", 0.3068, 0.1658, 0.9624], ["O", 0.2995, 0.8771, 0.9016], ["Hf", 0.3439, 0.3309, 0.6994], ["Nb", 0.7952, 0.8006, 0.8062], ["O", 0.2322, 0.1518, 0.784], ["O", 0.5453, 0.069, 0.7168], ["Nb", 0.1634, 0.4873, 0.9352], ["O", 0.508, 0.5117, 0.9636], ["O", 0.8838, 0.557, 0.8548], ["Nb", 0.091, 0.3908, 0.7569], ["O", 0.2186, 0.6052, 0.9028], ["O", 0.4854, 0.1599, 0.9173], ["Nb", 0.1751, 0.6532, 0.6975], ["O", 0.6461, 0.841, 0.668], ["Nb", 0.9773, 0.1322, 0.7029], ["O", 0.5967, 0.9933, 0.9002], ["O", 0.9496, 0.8037, 0.786], ["Nb", 0.6849, 0.1272, 0.8654]]}, "definitions": "The barrier for holes is the channel's valence edge less the insulator's, and that for electrons is the insulator's conduction edge less the channel's. By our own rule, the glass's valence edge passes over one filled level for every 20 anions, which in oxides usually puts it 0.2 to 0.7 eV under the highest, and with nitrogen can put it further. Its conduction edge passes over up to as many empty levels that are spread over fewer than ten atoms.", "run_times": ["r²SCAN and HSE06 on the channel's crystal (8 atoms): 8 s on 16 vCPUs (Intel Xeon).", "melt, quench and vibrations of the glass with PET-MAD, 6 runs (102 atoms): 2,470 to 2,648 s each on 4 vCPUs (AMD EPYC).", "r²SCAN relaxation of the glass in the DFT code, 6 runs (102 atoms): 309 to 752 s each on 16 vCPUs (AMD EPYC, Intel Xeon).", "levels of the glass in the DFT code, once with HSE06 and twice with dielectric-dependent PBE0, 6 runs (102 atoms): 361 to 757 s each on 16 vCPUs (AMD EPYC, Intel Xeon).", "melt and quench of the insulator on the channel with PET-MAD, 10 runs (265 atoms): 871 to 1,780 s each on 16 vCPUs (AMD EPYC, Intel Xeon).", "r²SCAN relaxation of the stack in the DFT code, 10 runs (361 atoms): 284 to 570 s each on 16 vCPUs (Intel Xeon)."]}